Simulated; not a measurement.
{"formula": "FrCl5", "space_group": "C2/m", "property": "refractive index and optical absorption", "method": {"name": "r²SCAN+rVV10 by independent particles, moved to HSE06's gap, without excitons, local fields, phonons or spin–orbit coupling", "program": "dft", "known_error": "In our tests on 54 crystals with direct gaps over 1.2 eV, it missed the refractive index measured below the gap by 3% on average, while Abbe numbers were about a quarter too high, and absorption near the edge was often only half the measured."}, "notes": ["Local fields, which are strong in a molecule or a molecular ion, would lower the index most along its bonds, and can halve the birefringence.", "The onsets share the error of HSE06's gap. In our tests on 150 semiconductors to which it gave 1 to 4 eV, HSE06 missed the measured gap by 0.3 eV on average, and was up to about 1 eV too narrow in ionic ones.", "Coordinates of k are in the reciprocal axes of the conventional cell.", "The remaining notes are on the crystal's structure and ground state.", "Nearly all the compounds of Fr from which the hull is built are copies of like elements' compounds, so a missing competing phase is likelier than usual.", "DFT overbinds the Cl₃⁻ ion. In our test of the free ion, Cl⁻ and Cl₂ bind by 1.07 eV in CCSD(T), but by 1.50 in r²SCAN and 1.29 in HSE06. So a crystal that holds it can seem more stable than it is, by about that difference for each ion. In our tests on three salts of Br₃⁻ and I₃⁻, which are measured from the solid halogens, r²SCAN and HSE06 differed by under 0.1 eV, against 0.6 to 0.7 for those of F₃⁻.", "The gap of a halide in r²SCAN+rVV10 is typically 25 to 35% too narrow, by our tests."], "caution": "The crystal's structure or ground state is in some doubt; see the notes after the results.", "values": {"refractive_index_at_long_wavelengths": 2.02, "electronic_permittivity": 4.09, "refractive_index_at_589_nm": 2.15, "refractive_index_at_589_nm_by_polarisation": {"along b": 1.61, "at 15° from c": 2.15, "at 51° from a": 2.58}, "birefringence_at_long_wavelengths": 0.761, "birefringence_at_589_nm": 0.975, "abbe_number": 9.5, "onset_of_direct_absorption_at_1_per_μm_eV": 3.63, "onset_above_band_gap_eV": 0.12, "onset_of_direct_absorption_at_10_per_μm_eV": 3.74, "direct_absorption_at_589_nm_per_μm": 0, "efficiency_of_an_ideal_solar_cell_0.5_μm_thick_by_direct_absorption_percent": 0.8}, "structure": {"cell": {"a": 9.266, "b": 6.651, "c": 7.421, "beta": 126.18}, "sites": [["Fr", "2a", 0, 0, 0], ["Cl", "2c", 0, 0, 0.5], ["Cl", "4i", 0.285, 0, 0.8228], ["Cl", "4i", 0.4442, 0, 0.5856]], "relaxed_in": "r²SCAN+rVV10", "starting_structure": "a guess, made by putting other elements into another crystal's structure, with its cell estimated from like compounds, by learned potentials and a fit to DFT's volumes"}, "ground_state": {"method": "r²SCAN+rVV10", "program": "dft", "energy_above_hull_meV_per_atom": 0, "magnetic_order": "none"}, "notes_on_the_results": {"notes": ["Every transition is moved up by 0.88 eV, which makes the least direct gap 3.53 eV, as in HSE06. The band gap in HSE06 is 3.51 eV, and without phonons nothing is absorbed between the two.", "The transition across r²SCAN+rVV10's least direct gap, at a point near k = (0.79, 0, −0.31), is forbidden or nearly so: its Kane energy 2|p|²/m is under 0.01 eV. The first transition at that point whose mean Kane energy is 1 eV or more lies 0.23 eV higher.", "Some polarisation reaches 1 per μm at 3.60 eV, and at 8.09 eV all of them do, a spread of 4.49 eV. The first polarisation lies at 47° from a and the last along b, 90° apart. In between, the strongest absorption falls back to 0.97 per μm, at 7.36 eV.", "Up to 11 eV, the mean ε₂, smoothed by 0.1 eV, has peaks of 12 at 4.0 eV, 1.7 at 6.2 eV and 3.0 at 9.3 eV.", "The remaining notes are on the crystal's structure and ground state.", "The crystal's relaxation began in space group Cm with 6 atoms in the primitive cell, and ended within 0.03 Å of the higher symmetry of space group C2/m.", "The crystal's strongest bonds, judged by their lengths, formed layers before its relaxation, and now form a three-dimensional network."]}, "run_times": {"this_property": ["HSE06 single point with band energies (6 atoms, 48 k-points, bands at 6 k-points): 15 s on 16 vCPUs (Intel Xeon).", "r²SCAN+rVV10 single point with independent-particle optics, 2 runs (6 atoms, 100 k-points): 44 s (1 k-point for the optics, 15 empty bands) and 5.5 min (33 empty bands, k·p interpolation between the k-points) on 4 vCPUs (Intel Xeon).", "Together these used 29 vCPU-minutes."]}}